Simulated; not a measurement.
{"formula": "MgAgAuGa", "space_group": "F-43m", "property": "orbital make-up of the electronic states", "method": {"name": "r²SCAN, with Löwdin's projections of the states", "program": "our DFT code", "known_error": "In our tests on 61 crystals, our DFT code and VASP agreed within 0.05 eV on a centre and 1 point on a share nine times in ten, but another choice of orbitals often changes a share by 10 to 60% of itself, and typically moves a centre by 0.1 eV, or by 0.3 for an early metal's d and 0.7 for a metal's p."}, "notes": ["Our DFT code projects the states on free atoms' orbitals, made orthogonal by Löwdin's method, and our own script averages over energy, so counts and shares are approximate.", "A shell's centre is the mean energy of the middle 80% of its filled states, over all its element's atoms, and its marks are the means around their 10% and 90% points. Its count includes its share of the bonds, so a formally empty shell has one too.", "Energies are from the Fermi level, and states are counted down to −12 eV, or −17 for Ga 4s and Ga 4p. A shell may have gaps between its marks, so its centre is a mean and needn't be a level. Weight in a distant band can pull a mark far out, and the centre too.", "Densities of states are of both spins, and are converged to about 5%, except beside narrow peaks and in dips. Those at the Fermi level are averaged over about 0.1 eV, so beside a steep edge they take in its tail.", "The rest of the states lies in shells that aren't named, such as most elements' outer s, or in no orbital, as between the atoms. Most metals' empty p shells aren't projected on, so their neighbours' counts and shares take in part of that weight.", "These states are calculated without spin–orbit coupling, which would split Au 5d."], "structure": {"cell": {"a": 6.465}, "sites": [["Mg", "4a", 0, 0, 0], ["Ag", "4c", 0.25, 0.25, 0.25], ["Au", "4d", 0.75, 0.75, 0.75], ["Ga", "4b", 0.5, 0.5, 0.5]], "relaxed_in": "r²SCAN", "starting_structure": "a calculated one from the Alexandria database"}, "values": {"filled_shells": {"Ag 4d": {"electrons_per_atom": 9.8, "centre_eV": -5.68, "lower_mark_eV": -6.6, "upper_mark_eV": -4.5}, "Au 5d": {"electrons_per_atom": 9.7, "centre_eV": -5.37, "lower_mark_eV": -6.5, "upper_mark_eV": -4.1}, "Ga 4s": {"electrons_per_atom": 1.5, "centre_eV": -6.76, "lower_mark_eV": -9.4, "upper_mark_eV": -1.4}, "Ga 4p": {"electrons_per_atom": 3.0, "centre_eV": -3.62, "lower_mark_eV": -7.1, "upper_mark_eV": -0.7}}, "states_at_the_fermi_level_per_eV_per_atom": 0.21, "mean_states_per_eV_per_atom_in_ranges_from_the_fermi_level": {"−1.5 to 0 eV": 0.26, "−0.3 to 0 eV": 0.22, "0 to 0.3 eV": 0.21, "0 to 1.5 eV": 0.23}, "shares_at_the_fermi_level_percent": {"Ga 4p": 47, "Ga 4s": 12, "Au 5d": 7, "Ag 4d": 4, "the rest": 30}, "states_at_the_fermi_level_per_eV_per_atom_of_its_element": {"Ag 4d": 0.036, "Au 5d": 0.057, "Ga 4s": 0.099, "Ga 4p": 0.39}}, "ground_state": {"method": "r²SCAN", "program": "our DFT code", "energy_above_hull_meV_per_atom": 65, "magnetic_order": "none"}, "notes_on_the_results": {"notes": ["Within 1.5 eV of the Fermi level the density of states, per eV and atom and averaged over about 0.1 eV, is highest (0.31) at the upper end of that range. Within 1.5 eV of the Fermi level it is lowest (0.20) at +0.25 eV."]}, "run_times": {"this_property": ["Our DFT code, r²SCAN single point with density of states (4 atoms, 10×10×10 k-mesh, 18×18×18 k-mesh for the density of states): 22 s on 4 vCPUs (AMD EPYC)."]}}